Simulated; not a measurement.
{"formula": "CaFeZrNbO7", "space_group": "Cc", "property": "electric field gradients and quadrupole couplings", "method": {"name": "r²SCAN+U (U = 2.5 eV on Fe)", "program": "dft", "known_error": "In our tests on 74 crystals, none a known magnet or with a U, 83 quadrupole couplings lay typically 10% from the measured ones, but small ones can be far off, and in four salts with nearly degenerate d orbitals Fe's Mössbauer splittings were mostly 1.6 to 3 times too large."}, "notes": ["The gradients are for atoms at rest. Vzz is the tensor's principal value of largest size. A coupling is the size of eQVzz/h, for the isotope's tabulated quadrupole moment Q (Stone, IAEA, INDC(NDS)-0833, 2021). A site's number counts its element's sites in the structure's order.", "The gradients are those of the magnetic state, whose order, uneven filling of the orbitals or slight distortion can give a site a gradient or an asymmetry that the structure's symmetry forbids. Where it makes a site's atoms differ, the largest is given. An NQR line leaves out the hyperfine field of that order, which would split it.", "The remaining notes are on the crystal's structure and ground state.", "In our tests on oxides, the gap in r²SCAN with a U missed measured ones by 0.5 eV on average, and was about as often too wide as too narrow.", "r²SCAN+U can choose the wrong magnetic order, or give one to a crystal that really has none."], "caution": "Some of these results are doubtful; see the notes after them.", "values": {"sites": {"Ca1": {"Vzz_1e21_V_per_m2": -0.98, "asymmetry": 0.92, "isotope": "43Ca", "quadrupole_coupling_size_MHz": 0.963, "highest_NQR_line_MHz": 0.188}, "Ca2": {"Vzz_1e21_V_per_m2": -1.62, "asymmetry": 0.56, "isotope": "43Ca", "quadrupole_coupling_size_MHz": 1.6, "highest_NQR_line_MHz": 0.331}, "Fe1": {"Vzz_1e21_V_per_m2": -12.6, "asymmetry": 0.7}, "Fe2": {"Vzz_1e21_V_per_m2": 2.01, "asymmetry": 0.57}, "Zr1": {"Vzz_1e21_V_per_m2": 7.08, "asymmetry": 0.83, "isotope": "91Zr", "quadrupole_coupling_size_MHz": 30.1, "highest_NQR_line_MHz": 8.2}, "Zr2": {"Vzz_1e21_V_per_m2": 9.01, "asymmetry": 0.41, "isotope": "91Zr", "quadrupole_coupling_size_MHz": 38.4, "highest_NQR_line_MHz": 11.2}, "Nb1": {"Vzz_1e21_V_per_m2": -7.28, "asymmetry": 0.84, "Vzz_axis": "at 16° to its shortest bond (to O)", "isotope": "93Nb", "quadrupole_coupling_size_MHz": 56.3, "highest_NQR_line_MHz": 8.83}, "Nb2": {"Vzz_1e21_V_per_m2": 7.28, "asymmetry": 0.75, "Vzz_axis": "at 76° to its shortest bond (to O)", "isotope": "93Nb", "quadrupole_coupling_size_MHz": 56.3, "highest_NQR_line_MHz": 8.95}, "O1": {"Vzz_1e21_V_per_m2": -1.22, "asymmetry": 0.61, "isotope": "17O", "quadrupole_coupling_size_MHz": 0.753, "highest_NQR_line_MHz": 0.213}, "O2": {"Vzz_1e21_V_per_m2": -2.6, "asymmetry": 0.55, "isotope": "17O", "quadrupole_coupling_size_MHz": 1.61, "highest_NQR_line_MHz": 0.459}, "O3": {"Vzz_1e21_V_per_m2": 2.64, "asymmetry": 0.26, "isotope": "17O", "quadrupole_coupling_size_MHz": 1.63, "highest_NQR_line_MHz": 0.484}, "O4": {"Vzz_1e21_V_per_m2": 1.8, "asymmetry": 0.82, "isotope": "17O", "quadrupole_coupling_size_MHz": 1.11, "highest_NQR_line_MHz": 0.304}, "O5": {"Vzz_1e21_V_per_m2": -2.07, "asymmetry": 1.0, "isotope": "17O", "quadrupole_coupling_size_MHz": 1.28, "highest_NQR_line_MHz": 0.339}, "O6": {"Vzz_1e21_V_per_m2": 2.46, "asymmetry": 0.49, "isotope": "17O", "quadrupole_coupling_size_MHz": 1.52, "highest_NQR_line_MHz": 0.437}, "O7": {"Vzz_1e21_V_per_m2": -0.67, "asymmetry": 0.18, "isotope": "17O", "quadrupole_coupling_size_MHz": 0.414, "highest_NQR_line_MHz": 0.123}, "O8": {"Vzz_1e21_V_per_m2": -1.85, "asymmetry": 0.97, "isotope": "17O", "quadrupole_coupling_size_MHz": 1.15, "highest_NQR_line_MHz": 0.305}, "O9": {"Vzz_1e21_V_per_m2": 3.15, "asymmetry": 0.3, "isotope": "17O", "quadrupole_coupling_size_MHz": 1.95, "highest_NQR_line_MHz": 0.574}, "O10": {"Vzz_1e21_V_per_m2": -1.54, "asymmetry": 0.37, "isotope": "17O", "quadrupole_coupling_size_MHz": 0.951, "highest_NQR_line_MHz": 0.278}, "O11": {"Vzz_1e21_V_per_m2": 1.98, "asymmetry": 0.96, "isotope": "17O", "quadrupole_coupling_size_MHz": 1.23, "highest_NQR_line_MHz": 0.327}, "O12": {"Vzz_1e21_V_per_m2": -1.64, "asymmetry": 0.98, "isotope": "17O", "quadrupole_coupling_size_MHz": 1.02, "highest_NQR_line_MHz": 0.27}, "O13": {"Vzz_1e21_V_per_m2": 1.15, "asymmetry": 0.9, "isotope": "17O", "quadrupole_coupling_size_MHz": 0.709, "highest_NQR_line_MHz": 0.191}, "O14": {"Vzz_1e21_V_per_m2": -3.18, "asymmetry": 0.37, "isotope": "17O", "quadrupole_coupling_size_MHz": 1.97, "highest_NQR_line_MHz": 0.576}}}, "structure": {"cell": {"a": 12.781, "b": 7.377, "c": 11.495, "beta": 100.81}, "sites": [["Ca", "4a", 0, 0.1244, 0], ["Ca", "4a", 0.2493, 0.1246, 0.5106], ["Fe", "4a", 0.0837, 0.0824, 0.7556], ["Fe", "4a", 0.3742, 0.3838, 0.7415], ["Zr", "4a", 0.0011, 0.357, 0.5228], ["Zr", "4a", 0.2533, 0.3717, 0.9734], ["Nb", "4a", 0.1254, 0.3737, 0.2481], ["Nb", "4a", 0.3702, 0.1117, 0.2596], ["O", "4a", 0.0171, 0.438, 0.7065], ["O", "4a", 0.0257, 0.1633, 0.2195], ["O", "4a", 0.0951, 0.1376, 0.5995], ["O", "4a", 0.1184, 0.3817, 0.4192], ["O", "4a", 0.1349, 0.373, 0.0844], ["O", "4a", 0.1569, 0.1363, 0.906], ["O", "4a", 0.2346, 0.1757, 0.2905], ["O", "4a", 0.2397, 0.4494, 0.7937], ["O", "4a", 0.3298, 0.4171, 0.567], ["O", "4a", 0.3357, 0.172, 0.0853], ["O", "4a", 0.3364, 0.1273, 0.7185], ["O", "4a", 0.4139, 0.3325, 0.9217], ["O", "4a", 0.4224, 0.0808, 0.4319], ["O", "4a", 0.4396, 0.3665, 0.283]], "relaxed_in": "r²SCAN+U (U = 2.5 eV on Fe)", "starting_structure": "a calculated one from the Materials Project"}, "ground_state": {"method": "r²SCAN+U", "program": "dft", "energy_above_hull_meV_per_atom": 21, "magnetic_order": "antiferromagnetic"}, "notes_on_the_results": {"notes": ["By Löwdin's projections, Nb1's d orbitals hold 3.03 electrons, and dxy + dx²−y² − (dxz + dyz)/2 − dz² is −0.05, with z along the axis of Vzz; Nb2's d orbitals hold 3.03 electrons, and dxy + dx²−y² − (dxz + dyz)/2 − dz² is +0.06, with z along the axis of Vzz. These counts move charge from anions to cations, so they compare only between sites with like neighbours, and to about 0.03 electron. A positive imbalance makes Vzz more positive, but uneven p orbitals, which aren't counted, often outweigh it.", "Where the asymmetry is near 1, Vzz's sign and axis say little.", "The remaining notes are on the crystal's structure and ground state.", "Another structure of this formula, one from the Materials Project in space group C2/c, lies 9 meV per atom below the crystal."]}, "run_times": {"this_property": ["r²SCAN+U single point with electric field gradients (88 atoms, 48 k-points, spin-polarised): 11 min on 16 vCPUs (Intel Xeon).", "r²SCAN+U single point (88 atoms, 48 k-points, spin-polarised): 8.7 min on 16 vCPUs (AMD EPYC).", "Together these used 5.2 vCPU-hours."]}}